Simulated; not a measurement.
{"series": "Short-range repulsion between Pt and another atom", "what_changes": "the other atom's element", "about": "These values are gathered from the members' own records, and the series may have further members that aren't given here. A pair of members is compared in the methods that have both. The methods disagree on it if two put it in opposite orders, each by more than any stated margin, and it's otherwise too close to tell if one is within that margin. Signs are counted likewise. A percentage is null where the mean size is within the margin. Agreement between methods doesn't show that they're right.", "quantities": [{"quantity": "the closest approach at 10 eV, in Å", "methods_and_checks": [{"for": ["H", "He", "Li", "Be", "B", "C", "N", "O", "F", "Ne", "Na", "Mg", "Al", "Si", "P", "S", "Cl", "Ar", "K", "Ca", "Sc", "Ti", "V", "Cr", "Mn", "Fe", "Co", "Ni", "Cu", "Zn", "Ga", "Ge", "As", "Se", "Br", "Kr", "Rb", "Sr", "Y", "Zr", "Nb", "Mo", "Ru", "Rh", "Pd", "Ag", "Cd", "In", "Sn", "Sb", "Te", "I", "Xe", "Cs", "Ba", "La", "Lu", "Hf", "Ta", "W", "Re", "Os", "Ir", "Pt", "Au", "Hg", "Pb", "Bi"], "about": "All-electron calculations in PySCF, spin-unrestricted, with scalar relativity (spin-free X2C), Gaussian nuclei, density fitting and no spin–orbit coupling. The basis is Dyall's uncontracted all-electron triple-zeta one, to which we added even-tempered diffuse functions, and d and f functions in its gaps. It has no counterpoise correction. Of the functionals, r²SCAN is the main one, and only ωB97M-V has a term for dispersion. At each distance r²SCAN searched the spins and the numbers of filled σ, π, δ and φ orbitals, in the like double-zeta basis, with real orbitals and the symmetry C2v. It moved one electron at a time, tried the neighbouring distances' configurations and orbitals, and tried opposite spins on the two atoms. The other methods ranked up to twelve of its configurations within 2 eV of its lowest, in that basis. Its own lowest few and each of theirs were then run in the triple-zeta basis, where each method gives its lowest. They all start from r²SCAN's orbitals, so they can miss a state that it puts higher or lacks, as where Hartree–Fock would part the two spins further, or slide into another of the same symmetry. No solution's stability was tested, so one may be a saddle point, and too high. For each free atom, up to eight within 2 eV were run in every method. A d-block atom was also run from every high-spin filling of its s and d orbitals, and of their hybrids. Under about 100 eV, Hartree–Fock then made a like search of its own for the pair, and gives the lower of its two results. MP2 and CCSD(T) weren't run on that search's states. The turning point of a head-on collision with that energy in the centre-of-mass frame, by interpolating each method's energies. MP2 and CCSD(T) freeze the inner shells of heavy pairs. Hartree–Fock has no correlation, so it's also tallied apart. Pairs of noble gases missed our check against 26 curves of 14 pairs, which were fitted to the scattering of fast beams between 1954 and 1974, and mostly come from one review (Leonas, Sov. Phys. Usp. 15, 266 (1973)). At the middles of those curves, from 0.4 to 78 eV, r²SCAN's closest approach is off by a mean 5.4% (the mark was 5%, the signed mean is +3.7% and the worst 13%), CCSD(T)'s by 5.4% and the ZBL formula's by 9.7%. In its changes between pairs, of a mean 0.61 Å, r²SCAN is off by 21% (the mark was a third), with the right sign in 219 of the 222 over 0.1 Å. Other pairs are unchecked."}, {"for": ["Tc"], "about": "All-electron calculations in PySCF, spin-unrestricted, with scalar relativity (spin-free X2C), Gaussian nuclei, density fitting and no spin–orbit coupling. The basis is Dyall's uncontracted all-electron triple-zeta one, to which we added even-tempered diffuse functions, and d and f functions in its gaps. It has no counterpoise correction. Of the functionals, r²SCAN is the main one, and only ωB97M-V has a term for dispersion. At each distance r²SCAN searched the spins and the numbers of filled σ, π, δ and φ orbitals, in the like double-zeta basis, with real orbitals and the symmetry C2v. It moved one electron at a time, tried the neighbouring distances' configurations and orbitals, and tried opposite spins on the two atoms. The other methods ranked up to twelve of its configurations within 2 eV of its lowest, in that basis. Its own lowest few and each of theirs were then run in the triple-zeta basis, where each method gives its lowest. They all start from r²SCAN's orbitals, so they can miss a state that it puts higher or lacks, as where Hartree–Fock would part the two spins further, or slide into another of the same symmetry. No solution's stability was tested, so one may be a saddle point, and too high. For each free atom, up to eight within 2 eV were run in every method. A d-block atom was also run from every high-spin filling of its s and d orbitals, and of their hybrids. Under about 100 eV, Hartree–Fock then made a like search of its own for the pair, and gives the lower of its two results. MP2 and CCSD(T) weren't run on that search's states. Since r²SCAN doesn't keep Tc's d⁵s², every method, with MP2 and CCSD(T), was also run under about 15 eV from the free atoms' Hartree–Fock orbitals, with Tc in that state and any spins opposed, and gives its lowest result. The turning point of a head-on collision with that energy in the centre-of-mass frame, by interpolating each method's energies. MP2 and CCSD(T) freeze the inner shells of heavy pairs. Hartree–Fock has no correlation, so it's also tallied apart. Pairs of noble gases missed our check against 26 curves of 14 pairs, which were fitted to the scattering of fast beams between 1954 and 1974, and mostly come from one review (Leonas, Sov. Phys. Usp. 15, 266 (1973)). At the middles of those curves, from 0.4 to 78 eV, r²SCAN's closest approach is off by a mean 5.4% (the mark was 5%, the signed mean is +3.7% and the worst 13%), CCSD(T)'s by 5.4% and the ZBL formula's by 9.7%. In its changes between pairs, of a mean 0.61 Å, r²SCAN is off by 21% (the mark was a third), with the right sign in 219 of the 222 over 0.1 Å. Other pairs are unchecked."}], "members": [{"member": "H", "r²SCAN": 0.904, "LDA": 0.896, "PBE0": 0.906, "ωB97M-V": 0.906, "Hartree–Fock": 0.928, "MP2": 0.899, "CCSD(T)": 0.902}, {"member": "He", "r²SCAN": 1.078, "LDA": 1.058, "PBE0": 1.08, "ωB97M-V": 1.083, "Hartree–Fock": 1.111, "MP2": 1.069, "CCSD(T)": 1.076}, {"member": "Li", "r²SCAN": 1.189, "LDA": 1.165, "PBE0": 1.193, "ωB97M-V": 1.195, "Hartree–Fock": 1.238, "MP2": 1.181, "CCSD(T)": 1.188}, {"member": "Be", "r²SCAN": 1.209, "LDA": 1.19, "PBE0": 1.214, "ωB97M-V": 1.219, "Hartree–Fock": 1.253, "MP2": 1.202, "CCSD(T)": 1.214}, {"member": "B", "r²SCAN": 1.179, "LDA": 1.163, "PBE0": 1.183, "ωB97M-V": 1.185, "Hartree–Fock": 1.213, "MP2": 1.175, "CCSD(T)": 1.185}, {"member": "C", "r²SCAN": 1.166, "LDA": 1.147, "PBE0": 1.167, "ωB97M-V": 1.169, "Hartree–Fock": 1.208, "MP2": 1.156, "CCSD(T)": 1.167}, {"member": "N", "r²SCAN": 1.206, "LDA": 1.184, "PBE0": 1.209, "ωB97M-V": 1.211, "Hartree–Fock": 1.269, "MP2": 1.202, "CCSD(T)": 1.214}, {"member": "O", "r²SCAN": 1.231, "LDA": 1.211, "PBE0": 1.236, "ωB97M-V": 1.239, "Hartree–Fock": 1.284, "MP2": 1.232, "CCSD(T)": 1.241}, {"member": "F", "r²SCAN": 1.294, "LDA": 1.272, "PBE0": 1.298, "ωB97M-V": 1.301, "Hartree–Fock": 1.337, "MP2": 1.295, "CCSD(T)": 1.302}, {"member": "Ne", "r²SCAN": 1.437, "LDA": 1.413, "PBE0": 1.441, "ωB97M-V": 1.444, "Hartree–Fock": 1.475, "MP2": 1.432, "CCSD(T)": 1.438}, {"member": "Na", "r²SCAN": 1.483, "LDA": 1.461, "PBE0": 1.491, "ωB97M-V": 1.493, "Hartree–Fock": 1.534, "MP2": 1.485, "CCSD(T)": 1.488}, {"member": "Mg", "r²SCAN": 1.498, "LDA": 1.476, "PBE0": 1.506, "ωB97M-V": 1.511, "Hartree–Fock": 1.552, "MP2": 1.503, "CCSD(T)": 1.51}, {"member": "Al", "r²SCAN": 1.461, "LDA": 1.443, "PBE0": 1.468, "ωB97M-V": 1.471, "Hartree–Fock": 1.507, "MP2": 1.462, "CCSD(T)": 1.47}, {"member": "Si", "r²SCAN": 1.436, "LDA": 1.416, "PBE0": 1.441, "ωB97M-V": 1.442, "Hartree–Fock": 1.488, "MP2": 1.431, "CCSD(T)": 1.441}, {"member": "P", "r²SCAN": 1.445, "LDA": 1.423, "PBE0": 1.45, "ωB97M-V": 1.451, "Hartree–Fock": 1.504, "MP2": 1.441, "CCSD(T)": 1.452}, {"member": "S", "r²SCAN": 1.444, "LDA": 1.424, "PBE0": 1.45, "ωB97M-V": 1.455, "Hartree–Fock": 1.498, "MP2": 1.441, "CCSD(T)": 1.453}, {"member": "Cl", "r²SCAN": 1.482, "LDA": 1.458, "PBE0": 1.487, "ωB97M-V": 1.493, "Hartree–Fock": 1.539, "MP2": 1.476, "CCSD(T)": 1.49}, {"member": "Ar", "r²SCAN": 1.566, "LDA": 1.536, "PBE0": 1.57, "ωB97M-V": 1.578, "Hartree–Fock": 1.632, "MP2": 1.558, "CCSD(T)": 1.574}, {"member": "K", "r²SCAN": 1.543, "LDA": 1.517, "PBE0": 1.551, "ωB97M-V": 1.559, "Hartree–Fock": 1.622, "MP2": 1.536, "CCSD(T)": 1.555}, {"member": "Ca", "r²SCAN": 1.5, "LDA": 1.475, "PBE0": 1.512, "ωB97M-V": 1.524, "Hartree–Fock": 1.594, "MP2": 1.506, "CCSD(T)": 1.528}, {"member": "Sc", "r²SCAN": 1.464, "LDA": 1.439, "PBE0": 1.474, "ωB97M-V": 1.485, "Hartree–Fock": 1.55, "MP2": 1.458, "CCSD(T)": 1.482}, {"member": "Ti", "r²SCAN": 1.462, "LDA": 1.433, "PBE0": 1.469, "ωB97M-V": 1.481, "Hartree–Fock": 1.557, "MP2": 1.44, "CCSD(T)": 1.469}, {"member": "V", "r²SCAN": 1.467, "LDA": 1.436, "PBE0": 1.475, "ωB97M-V": 1.482, "Hartree–Fock": 1.573, "MP2": 1.437, "CCSD(T)": 1.468}, {"member": "Cr", "r²SCAN": 1.502, "LDA": 1.469, "PBE0": 1.516, "ωB97M-V": 1.522, "Hartree–Fock": 1.623, "MP2": 1.47, "CCSD(T)": 1.505}, {"member": "Mn", "r²SCAN": 1.508, "LDA": 1.477, "PBE0": 1.529, "ωB97M-V": 1.544, "Hartree–Fock": 1.641, "MP2": 1.526, "CCSD(T)": 1.543}, {"member": "Fe", "r²SCAN": 1.497, "LDA": 1.467, "PBE0": 1.517, "ωB97M-V": 1.529, "Hartree–Fock": 1.62, "MP2": 1.505, "CCSD(T)": 1.526}, {"member": "Co", "r²SCAN": 1.501, "LDA": 1.466, "PBE0": 1.519, "ωB97M-V": 1.531, "Hartree–Fock": 1.626, "MP2": 1.513, "CCSD(T)": 1.527}, {"member": "Ni", "r²SCAN": 1.514, "LDA": 1.485, "PBE0": 1.528, "ωB97M-V": 1.537, "Hartree–Fock": 1.63, "MP2": 1.509, "CCSD(T)": 1.531}, {"member": "Cu", "r²SCAN": 1.54, "LDA": 1.52, "PBE0": 1.554, "ωB97M-V": 1.559, "Hartree–Fock": 1.618, "MP2": 1.543, "CCSD(T)": 1.553}, {"member": "Zn", "r²SCAN": 1.577, "LDA": 1.557, "PBE0": 1.587, "ωB97M-V": 1.593, "Hartree–Fock": 1.635, "MP2": 1.57, "CCSD(T)": 1.584}, {"member": "Ga", "r²SCAN": 1.551, "LDA": 1.532, "PBE0": 1.559, "ωB97M-V": 1.564, "Hartree–Fock": 1.603, "MP2": 1.544, "CCSD(T)": 1.557}, {"member": "Ge", "r²SCAN": 1.535, "LDA": 1.513, "PBE0": 1.542, "ωB97M-V": 1.546, "Hartree–Fock": 1.594, "MP2": 1.526, "CCSD(T)": 1.538}, {"member": "As", "r²SCAN": 1.554, "LDA": 1.53, "PBE0": 1.56, "ωB97M-V": 1.564, "Hartree–Fock": 1.618, "MP2": 1.554, "CCSD(T)": 1.564}, {"member": "Se", "r²SCAN": 1.557, "LDA": 1.536, "PBE0": 1.563, "ωB97M-V": 1.569, "Hartree–Fock": 1.611, "MP2": 1.556, "CCSD(T)": 1.567}, {"member": "Br", "r²SCAN": 1.592, "LDA": 1.569, "PBE0": 1.597, "ωB97M-V": 1.603, "Hartree–Fock": 1.644, "MP2": 1.588, "CCSD(T)": 1.6}, {"member": "Kr", "r²SCAN": 1.664, "LDA": 1.635, "PBE0": 1.667, "ωB97M-V": 1.673, "Hartree–Fock": 1.722, "MP2": 1.654, "CCSD(T)": 1.669}, {"member": "Rb", "r²SCAN": 1.643, "LDA": 1.62, "PBE0": 1.648, "ωB97M-V": 1.655, "Hartree–Fock": 1.708, "MP2": 1.636, "CCSD(T)": 1.651}, {"member": "Sr", "r²SCAN": 1.614, "LDA": 1.592, "PBE0": 1.622, "ωB97M-V": 1.634, "Hartree–Fock": 1.687}, {"member": "Y", "r²SCAN": 1.58, "LDA": 1.557, "PBE0": 1.585, "ωB97M-V": 1.594, "Hartree–Fock": 1.642, "MP2": 1.572, "CCSD(T)": 1.59}, {"member": "Zr", "r²SCAN": 1.574, "LDA": 1.547, "PBE0": 1.576, "ωB97M-V": 1.586, "Hartree–Fock": 1.639, "MP2": 1.561, "CCSD(T)": 1.582}, {"member": "Nb", "r²SCAN": 1.576, "LDA": 1.547, "PBE0": 1.579, "ωB97M-V": 1.584, "Hartree–Fock": 1.65, "MP2": 1.557, "CCSD(T)": 1.576}, {"member": "Mo", "r²SCAN": 1.606, "LDA": 1.569, "PBE0": 1.61, "ωB97M-V": 1.612, "Hartree–Fock": 1.71, "MP2": 1.575, "CCSD(T)": 1.6}, {"member": "Tc", "r²SCAN": 1.603, "LDA": 1.561, "PBE0": 1.605, "ωB97M-V": 1.611, "Hartree–Fock": 1.712, "MP2": 1.588, "CCSD(T)": 1.614}, {"member": "Ru", "r²SCAN": 1.606, "LDA": 1.569, "PBE0": 1.614, "ωB97M-V": 1.618, "Hartree–Fock": 1.71, "MP2": 1.592, "CCSD(T)": 1.617}, {"member": "Rh", "r²SCAN": 1.616, "LDA": 1.586, "PBE0": 1.627, "ωB97M-V": 1.634, "Hartree–Fock": 1.716, "MP2": 1.609, "CCSD(T)": 1.63}, {"member": "Pd", "r²SCAN": 1.66, "LDA": 1.638, "PBE0": 1.675, "ωB97M-V": 1.689, "Hartree–Fock": 1.738, "MP2": 1.662, "CCSD(T)": 1.678}, {"member": "Ag", "r²SCAN": 1.707, "LDA": 1.681, "PBE0": 1.718, "ωB97M-V": 1.725, "Hartree–Fock": 1.781, "MP2": 1.706, "CCSD(T)": 1.719}, {"member": "Cd", "r²SCAN": 1.735, "LDA": 1.711, "PBE0": 1.744, "ωB97M-V": 1.75, "Hartree–Fock": 1.801, "MP2": 1.726, "CCSD(T)": 1.743}, {"member": "In", "r²SCAN": 1.708, "LDA": 1.685, "PBE0": 1.715, "ωB97M-V": 1.722, "Hartree–Fock": 1.769, "MP2": 1.698, "CCSD(T)": 1.713}, {"member": "Sn", "r²SCAN": 1.69, "LDA": 1.665, "PBE0": 1.696, "ωB97M-V": 1.702, "Hartree–Fock": 1.757, "MP2": 1.678, "CCSD(T)": 1.693}, {"member": "Sb", "r²SCAN": 1.701, "LDA": 1.674, "PBE0": 1.706, "ωB97M-V": 1.711, "Hartree–Fock": 1.771, "MP2": 1.693, "CCSD(T)": 1.706}, {"member": "Te", "r²SCAN": 1.694, "LDA": 1.671, "PBE0": 1.699, "ωB97M-V": 1.706, "Hartree–Fock": 1.752}, {"member": "I", "r²SCAN": 1.715, "LDA": 1.691, "PBE0": 1.72, "ωB97M-V": 1.726, "Hartree–Fock": 1.772, "MP2": 1.712, "CCSD(T)": 1.725}, {"member": "Xe", "r²SCAN": 1.762, "LDA": 1.732, "PBE0": 1.764, "ωB97M-V": 1.77, "Hartree–Fock": 1.821, "MP2": 1.753, "CCSD(T)": 1.767}, {"member": "Cs", "r²SCAN": 1.722, "LDA": 1.7, "PBE0": 1.728, "ωB97M-V": 1.733, "Hartree–Fock": 1.787, "MP2": 1.719, "CCSD(T)": 1.732}, {"member": "Ba", "r²SCAN": 1.676, "LDA": 1.657, "PBE0": 1.685, "ωB97M-V": 1.695, "Hartree–Fock": 1.754, "MP2": 1.678, "CCSD(T)": 1.694}, {"member": "La", "r²SCAN": 1.637, "LDA": 1.612, "PBE0": 1.643, "ωB97M-V": 1.647, "Hartree–Fock": 1.71}, {"member": "Lu", "r²SCAN": 1.599, "LDA": 1.577, "PBE0": 1.608, "ωB97M-V": 1.617, "Hartree–Fock": 1.665, "MP2": 1.585, "CCSD(T)": 1.608}, {"member": "Hf", "r²SCAN": 1.596, "LDA": 1.57, "PBE0": 1.604, "ωB97M-V": 1.61, "Hartree–Fock": 1.672, "MP2": 1.577, "CCSD(T)": 1.6}, {"member": "Ta", "r²SCAN": 1.601, "LDA": 1.576, "PBE0": 1.609, "ωB97M-V": 1.619, "Hartree–Fock": 1.674}, {"member": "W", "r²SCAN": 1.622, "LDA": 1.588, "PBE0": 1.628, "ωB97M-V": 1.628, "Hartree–Fock": 1.717}, {"member": "Re", "r²SCAN": 1.638, "LDA": 1.606, "PBE0": 1.649, "ωB97M-V": 1.661, "Hartree–Fock": 1.742, "MP2": 1.637, "CCSD(T)": 1.658}, {"member": "Os", "r²SCAN": 1.636, "LDA": 1.601, "PBE0": 1.644, "ωB97M-V": 1.655, "Hartree–Fock": 1.736, "MP2": 1.624, "CCSD(T)": 1.65}, {"member": "Ir", "r²SCAN": 1.647, "LDA": 1.618, "PBE0": 1.656, "ωB97M-V": 1.665, "Hartree–Fock": 1.742, "MP2": 1.64, "CCSD(T)": 1.662}, {"member": "Pt", "r²SCAN": 1.671, "LDA": 1.649, "PBE0": 1.685, "ωB97M-V": 1.695, "Hartree–Fock": 1.756, "MP2": 1.672, "CCSD(T)": 1.688}, {"member": "Au", "r²SCAN": 1.73, "LDA": 1.708, "PBE0": 1.745, "ωB97M-V": 1.754, "Hartree–Fock": 1.81, "MP2": 1.731, "CCSD(T)": 1.747}, {"member": "Hg", "r²SCAN": 1.786, "LDA": 1.761, "PBE0": 1.795, "ωB97M-V": 1.8, "Hartree–Fock": 1.854, "MP2": 1.777, "CCSD(T)": 1.796}, {"member": "Pb", "r²SCAN": 1.751, "LDA": 1.724, "PBE0": 1.757, "ωB97M-V": 1.764, "Hartree–Fock": 1.822, "MP2": 1.737, "CCSD(T)": 1.753}, {"member": "Bi", "r²SCAN": 1.765, "LDA": 1.735, "PBE0": 1.769, "ωB97M-V": 1.775, "Hartree–Fock": 1.839, "MP2": 1.754, "CCSD(T)": 1.769}], "agreement": {"margin": 0.005, "all methods but Hartree–Fock": {"on_each_member's_sign": {"agree": 69, "disagree": 0}, "on_each_pair's_order": {"agree": 2239, "disagree": 22, "too_close_to_tell": 85}}, "all methods": {"on_each_member's_sign": {"agree": 69, "disagree": 0}, "on_each_pair's_order": {"agree": 2158, "disagree": 85, "too_close_to_tell": 103}}, "LDA against r²SCAN": {"on_each_member's_sign": {"agree": 69, "disagree": 0}, "on_each_pair's_order": {"agree": 2273, "disagree": 5, "too_close_to_tell": 68}, "mean_difference": -0.0251, "mean_absolute_difference_as_percent_of_the_mean_size": 1.6, "mean_absolute_difference_in_changes_between_members_as_percent_of_their_mean_size": 3.3}, "PBE0 against r²SCAN": {"on_each_member's_sign": {"agree": 69, "disagree": 0}, "on_each_pair's_order": {"agree": 2285, "disagree": 0, "too_close_to_tell": 61}, "mean_difference": 0.00745, "mean_absolute_difference_as_percent_of_the_mean_size": 0.5, "mean_absolute_difference_in_changes_between_members_as_percent_of_their_mean_size": 2.5}, "ωB97M-V against r²SCAN": {"on_each_member's_sign": {"agree": 69, "disagree": 0}, "on_each_pair's_order": {"agree": 2277, "disagree": 3, "too_close_to_tell": 66}, "mean_difference": 0.0138, "mean_absolute_difference_as_percent_of_the_mean_size": 0.9, "mean_absolute_difference_in_changes_between_members_as_percent_of_their_mean_size": 4.2}, "MP2 against r²SCAN": {"on_each_member's_sign": {"agree": 64, "disagree": 0}, "on_each_pair's_order": {"agree": 1941, "disagree": 6, "too_close_to_tell": 69}, "mean_difference": -0.00642, "mean_absolute_difference_as_percent_of_the_mean_size": 0.5, "mean_absolute_difference_in_changes_between_members_as_percent_of_their_mean_size": 5.0}, "CCSD(T) against r²SCAN": {"on_each_member's_sign": {"agree": 64, "disagree": 0}, "on_each_pair's_order": {"agree": 1957, "disagree": 2, "too_close_to_tell": 57}, "mean_difference": 0.00933, "mean_absolute_difference_as_percent_of_the_mean_size": 0.6, "mean_absolute_difference_in_changes_between_members_as_percent_of_their_mean_size": 4.2}, "Hartree–Fock against r²SCAN": {"on_each_member's_sign": {"agree": 69, "disagree": 0}, "on_each_pair's_order": {"agree": 2198, "disagree": 50, "too_close_to_tell": 98}, "mean_difference": 0.0719, "mean_absolute_difference_as_percent_of_the_mean_size": 4.7, "mean_absolute_difference_in_changes_between_members_as_percent_of_their_mean_size": 14.4}}}, {"quantity": "the closest approach at 100 eV, in Å", "methods_and_checks": [{"for": ["H", "He", "Li", "Be", "B", "C", "N", "O", "F", "Ne", "Na", "Mg", "Al", "Si", "P", "S", "Cl", "Ar", "K", "Ca", "Sc", "Ti", "V", "Cr", "Mn", "Fe", "Co", "Ni", "Cu", "Zn", "Ga", "Ge", "As", "Se", "Br", "Kr", "Rb", "Sr", "Y", "Zr", "Nb", "Mo", "Ru", "Rh", "Pd", "Ag", "Cd", "In", "Sn", "Sb", "Te", "I", "Xe", "Cs", "Ba", "La", "Lu", "Hf", "Ta", "W", "Re", "Os", "Ir", "Pt", "Au", "Hg", "Pb", "Bi"], "about": "All-electron calculations in PySCF, spin-unrestricted, with scalar relativity (spin-free X2C), Gaussian nuclei, density fitting and no spin–orbit coupling. The basis is Dyall's uncontracted all-electron triple-zeta one, to which we added even-tempered diffuse functions, and d and f functions in its gaps. It has no counterpoise correction. Of the functionals, r²SCAN is the main one, and only ωB97M-V has a term for dispersion. At each distance r²SCAN searched the spins and the numbers of filled σ, π, δ and φ orbitals, in the like double-zeta basis, with real orbitals and the symmetry C2v. It moved one electron at a time, tried the neighbouring distances' configurations and orbitals, and tried opposite spins on the two atoms. The other methods ranked up to twelve of its configurations within 2 eV of its lowest, in that basis. Its own lowest few and each of theirs were then run in the triple-zeta basis, where each method gives its lowest. They all start from r²SCAN's orbitals, so they can miss a state that it puts higher or lacks, as where Hartree–Fock would part the two spins further, or slide into another of the same symmetry. No solution's stability was tested, so one may be a saddle point, and too high. For each free atom, up to eight within 2 eV were run in every method. A d-block atom was also run from every high-spin filling of its s and d orbitals, and of their hybrids. Under about 100 eV, Hartree–Fock then made a like search of its own for the pair, and gives the lower of its two results. MP2 and CCSD(T) weren't run on that search's states. The turning point of a head-on collision with that energy in the centre-of-mass frame, by interpolating each method's energies. MP2 and CCSD(T) freeze the inner shells of heavy pairs. Hartree–Fock has no correlation, so it's also tallied apart. Pairs of noble gases missed our check against 26 curves of 14 pairs, which were fitted to the scattering of fast beams between 1954 and 1974, and mostly come from one review (Leonas, Sov. Phys. Usp. 15, 266 (1973)). At the middles of those curves, from 0.4 to 78 eV, r²SCAN's closest approach is off by a mean 5.4% (the mark was 5%, the signed mean is +3.7% and the worst 13%), CCSD(T)'s by 5.4% and the ZBL formula's by 9.7%. In its changes between pairs, of a mean 0.61 Å, r²SCAN is off by 21% (the mark was a third), with the right sign in 219 of the 222 over 0.1 Å. Other pairs are unchecked."}, {"for": ["Tc"], "about": "All-electron calculations in PySCF, spin-unrestricted, with scalar relativity (spin-free X2C), Gaussian nuclei, density fitting and no spin–orbit coupling. The basis is Dyall's uncontracted all-electron triple-zeta one, to which we added even-tempered diffuse functions, and d and f functions in its gaps. It has no counterpoise correction. Of the functionals, r²SCAN is the main one, and only ωB97M-V has a term for dispersion. At each distance r²SCAN searched the spins and the numbers of filled σ, π, δ and φ orbitals, in the like double-zeta basis, with real orbitals and the symmetry C2v. It moved one electron at a time, tried the neighbouring distances' configurations and orbitals, and tried opposite spins on the two atoms. The other methods ranked up to twelve of its configurations within 2 eV of its lowest, in that basis. Its own lowest few and each of theirs were then run in the triple-zeta basis, where each method gives its lowest. They all start from r²SCAN's orbitals, so they can miss a state that it puts higher or lacks, as where Hartree–Fock would part the two spins further, or slide into another of the same symmetry. No solution's stability was tested, so one may be a saddle point, and too high. For each free atom, up to eight within 2 eV were run in every method. A d-block atom was also run from every high-spin filling of its s and d orbitals, and of their hybrids. Under about 100 eV, Hartree–Fock then made a like search of its own for the pair, and gives the lower of its two results. MP2 and CCSD(T) weren't run on that search's states. Since r²SCAN doesn't keep Tc's d⁵s², every method, with MP2 and CCSD(T), was also run under about 15 eV from the free atoms' Hartree–Fock orbitals, with Tc in that state and any spins opposed, and gives its lowest result. The turning point of a head-on collision with that energy in the centre-of-mass frame, by interpolating each method's energies. MP2 and CCSD(T) freeze the inner shells of heavy pairs. Hartree–Fock has no correlation, so it's also tallied apart. Pairs of noble gases missed our check against 26 curves of 14 pairs, which were fitted to the scattering of fast beams between 1954 and 1974, and mostly come from one review (Leonas, Sov. Phys. Usp. 15, 266 (1973)). At the middles of those curves, from 0.4 to 78 eV, r²SCAN's closest approach is off by a mean 5.4% (the mark was 5%, the signed mean is +3.7% and the worst 13%), CCSD(T)'s by 5.4% and the ZBL formula's by 9.7%. In its changes between pairs, of a mean 0.61 Å, r²SCAN is off by 21% (the mark was a third), with the right sign in 219 of the 222 over 0.1 Å. Other pairs are unchecked."}], "members": [{"member": "H", "r²SCAN": 0.543, "LDA": 0.542, "PBE0": 0.544, "ωB97M-V": 0.543, "Hartree–Fock": 0.546, "MP2": 0.542, "CCSD(T)": 0.543}, {"member": "He", "r²SCAN": 0.66, "LDA": 0.658, "PBE0": 0.66, "ωB97M-V": 0.661, "Hartree–Fock": 0.664, "MP2": 0.658, "CCSD(T)": 0.659}, {"member": "Li", "r²SCAN": 0.741, "LDA": 0.737, "PBE0": 0.741, "ωB97M-V": 0.742, "Hartree–Fock": 0.745, "MP2": 0.74, "CCSD(T)": 0.74}, {"member": "Be", "r²SCAN": 0.798, "LDA": 0.793, "PBE0": 0.799, "ωB97M-V": 0.799, "Hartree–Fock": 0.804, "MP2": 0.797, "CCSD(T)": 0.798}, {"member": "B", "r²SCAN": 0.827, "LDA": 0.823, "PBE0": 0.827, "ωB97M-V": 0.828, "Hartree–Fock": 0.831, "MP2": 0.826, "CCSD(T)": 0.828}, {"member": "C", "r²SCAN": 0.84, "LDA": 0.835, "PBE0": 0.84, "ωB97M-V": 0.84, "Hartree–Fock": 0.844, "MP2": 0.838, "CCSD(T)": 0.839}, {"member": "N", "r²SCAN": 0.86, "LDA": 0.856, "PBE0": 0.86, "ωB97M-V": 0.86, "Hartree–Fock": 0.864, "MP2": 0.86, "CCSD(T)": 0.861}, {"member": "O", "r²SCAN": 0.884, "LDA": 0.879, "PBE0": 0.884, "ωB97M-V": 0.884, "Hartree–Fock": 0.888, "MP2": 0.884, "CCSD(T)": 0.885}, {"member": "F", "r²SCAN": 0.92, "LDA": 0.914, "PBE0": 0.92, "ωB97M-V": 0.921, "Hartree–Fock": 0.926, "MP2": 0.921, "CCSD(T)": 0.922}, {"member": "Ne", "r²SCAN": 0.969, "LDA": 0.963, "PBE0": 0.969, "ωB97M-V": 0.97, "Hartree–Fock": 0.975, "MP2": 0.967, "CCSD(T)": 0.969}, {"member": "Na", "r²SCAN": 0.997, "LDA": 0.992, "PBE0": 0.998, "ωB97M-V": 0.999, "Hartree–Fock": 1.004, "MP2": 1.0, "CCSD(T)": 1.0}, {"member": "Mg", "r²SCAN": 1.019, "LDA": 1.015, "PBE0": 1.02, "ωB97M-V": 1.022, "Hartree–Fock": 1.025, "MP2": 1.024, "CCSD(T)": 1.024}, {"member": "Al", "r²SCAN": 1.031, "LDA": 1.026, "PBE0": 1.032, "ωB97M-V": 1.033, "Hartree–Fock": 1.037, "MP2": 1.034, "CCSD(T)": 1.035}, {"member": "Si", "r²SCAN": 1.037, "LDA": 1.032, "PBE0": 1.038, "ωB97M-V": 1.038, "Hartree–Fock": 1.044, "MP2": 1.039, "CCSD(T)": 1.04}, {"member": "P", "r²SCAN": 1.042, "LDA": 1.037, "PBE0": 1.043, "ωB97M-V": 1.044, "Hartree–Fock": 1.049, "MP2": 1.043, "CCSD(T)": 1.045}, {"member": "S", "r²SCAN": 1.047, "LDA": 1.042, "PBE0": 1.048, "ωB97M-V": 1.049, "Hartree–Fock": 1.055, "MP2": 1.047, "CCSD(T)": 1.049}, {"member": "Cl", "r²SCAN": 1.058, "LDA": 1.052, "PBE0": 1.058, "ωB97M-V": 1.059, "Hartree–Fock": 1.066, "MP2": 1.056, "CCSD(T)": 1.059}, {"member": "Ar", "r²SCAN": 1.075, "LDA": 1.069, "PBE0": 1.076, "ωB97M-V": 1.077, "Hartree–Fock": 1.085, "MP2": 1.073, "CCSD(T)": 1.076}, {"member": "K", "r²SCAN": 1.079, "LDA": 1.073, "PBE0": 1.08, "ωB97M-V": 1.081, "Hartree–Fock": 1.091, "MP2": 1.077, "CCSD(T)": 1.081}, {"member": "Ca", "r²SCAN": 1.075, "LDA": 1.069, "PBE0": 1.076, "ωB97M-V": 1.078, "Hartree–Fock": 1.088, "MP2": 1.077, "CCSD(T)": 1.081}, {"member": "Sc", "r²SCAN": 1.069, "LDA": 1.064, "PBE0": 1.07, "ωB97M-V": 1.072, "Hartree–Fock": 1.081, "MP2": 1.07, "CCSD(T)": 1.074}, {"member": "Ti", "r²SCAN": 1.068, "LDA": 1.062, "PBE0": 1.069, "ωB97M-V": 1.071, "Hartree–Fock": 1.08, "MP2": 1.064, "CCSD(T)": 1.069}, {"member": "V", "r²SCAN": 1.07, "LDA": 1.064, "PBE0": 1.071, "ωB97M-V": 1.072, "Hartree–Fock": 1.081, "MP2": 1.065, "CCSD(T)": 1.07}, {"member": "Cr", "r²SCAN": 1.073, "LDA": 1.067, "PBE0": 1.074, "ωB97M-V": 1.074, "Hartree–Fock": 1.084, "MP2": 1.068, "CCSD(T)": 1.073}, {"member": "Mn", "r²SCAN": 1.074, "LDA": 1.068, "PBE0": 1.076, "ωB97M-V": 1.078, "Hartree–Fock": 1.09, "MP2": 1.077, "CCSD(T)": 1.08}, {"member": "Fe", "r²SCAN": 1.073, "LDA": 1.066, "PBE0": 1.074, "ωB97M-V": 1.076, "Hartree–Fock": 1.087, "MP2": 1.073, "CCSD(T)": 1.077}, {"member": "Co", "r²SCAN": 1.077, "LDA": 1.071, "PBE0": 1.079, "ωB97M-V": 1.08, "Hartree–Fock": 1.091, "MP2": 1.076, "CCSD(T)": 1.081}, {"member": "Ni", "r²SCAN": 1.087, "LDA": 1.081, "PBE0": 1.088, "ωB97M-V": 1.089, "Hartree–Fock": 1.1, "MP2": 1.085, "CCSD(T)": 1.089}, {"member": "Cu", "r²SCAN": 1.1, "LDA": 1.096, "PBE0": 1.102, "ωB97M-V": 1.103, "Hartree–Fock": 1.108, "MP2": 1.101, "CCSD(T)": 1.102}, {"member": "Zn", "r²SCAN": 1.119, "LDA": 1.114, "PBE0": 1.121, "ωB97M-V": 1.122, "Hartree–Fock": 1.128, "MP2": 1.12, "CCSD(T)": 1.122}, {"member": "Ga", "r²SCAN": 1.13, "LDA": 1.125, "PBE0": 1.132, "ωB97M-V": 1.133, "Hartree–Fock": 1.14, "MP2": 1.131, "CCSD(T)": 1.133}, {"member": "Ge", "r²SCAN": 1.139, "LDA": 1.133, "PBE0": 1.14, "ωB97M-V": 1.141, "Hartree–Fock": 1.148, "MP2": 1.139, "CCSD(T)": 1.141}, {"member": "As", "r²SCAN": 1.147, "LDA": 1.142, "PBE0": 1.148, "ωB97M-V": 1.149, "Hartree–Fock": 1.155, "MP2": 1.149, "CCSD(T)": 1.151}, {"member": "Se", "r²SCAN": 1.153, "LDA": 1.147, "PBE0": 1.154, "ωB97M-V": 1.155, "Hartree–Fock": 1.162, "MP2": 1.154, "CCSD(T)": 1.156}, {"member": "Br", "r²SCAN": 1.163, "LDA": 1.158, "PBE0": 1.164, "ωB97M-V": 1.165, "Hartree–Fock": 1.172, "MP2": 1.163, "CCSD(T)": 1.165}, {"member": "Kr", "r²SCAN": 1.178, "LDA": 1.172, "PBE0": 1.179, "ωB97M-V": 1.18, "Hartree–Fock": 1.187, "MP2": 1.177, "CCSD(T)": 1.18}, {"member": "Rb", "r²SCAN": 1.182, "LDA": 1.176, "PBE0": 1.182, "ωB97M-V": 1.183, "Hartree–Fock": 1.19, "MP2": 1.181, "CCSD(T)": 1.183}, {"member": "Sr", "r²SCAN": 1.18, "LDA": 1.175, "PBE0": 1.181, "ωB97M-V": 1.182, "Hartree–Fock": 1.19}, {"member": "Y", "r²SCAN": 1.176, "LDA": 1.171, "PBE0": 1.176, "ωB97M-V": 1.178, "Hartree–Fock": 1.184, "MP2": 1.176, "CCSD(T)": 1.179}, {"member": "Zr", "r²SCAN": 1.175, "LDA": 1.169, "PBE0": 1.175, "ωB97M-V": 1.176, "Hartree–Fock": 1.182, "MP2": 1.173, "CCSD(T)": 1.176}, {"member": "Nb", "r²SCAN": 1.178, "LDA": 1.172, "PBE0": 1.178, "ωB97M-V": 1.178, "Hartree–Fock": 1.186, "MP2": 1.176, "CCSD(T)": 1.178}, {"member": "Mo", "r²SCAN": 1.182, "LDA": 1.175, "PBE0": 1.181, "ωB97M-V": 1.182, "Hartree–Fock": 1.19, "MP2": 1.178, "CCSD(T)": 1.181}, {"member": "Tc", "r²SCAN": 1.182, "LDA": 1.175, "PBE0": 1.181, "ωB97M-V": 1.182, "Hartree–Fock": 1.191, "MP2": 1.183, "CCSD(T)": 1.185}, {"member": "Ru", "r²SCAN": 1.183, "LDA": 1.177, "PBE0": 1.183, "ωB97M-V": 1.183, "Hartree–Fock": 1.191, "MP2": 1.183, "CCSD(T)": 1.185}, {"member": "Rh", "r²SCAN": 1.192, "LDA": 1.186, "PBE0": 1.192, "ωB97M-V": 1.193, "Hartree–Fock": 1.199, "MP2": 1.192, "CCSD(T)": 1.194}, {"member": "Pd", "r²SCAN": 1.209, "LDA": 1.205, "PBE0": 1.211, "ωB97M-V": 1.213, "Hartree–Fock": 1.215, "MP2": 1.212, "CCSD(T)": 1.213}, {"member": "Ag", "r²SCAN": 1.231, "LDA": 1.225, "PBE0": 1.232, "ωB97M-V": 1.233, "Hartree–Fock": 1.239, "MP2": 1.232, "CCSD(T)": 1.234}, {"member": "Cd", "r²SCAN": 1.246, "LDA": 1.24, "PBE0": 1.247, "ωB97M-V": 1.248, "Hartree–Fock": 1.257, "MP2": 1.247, "CCSD(T)": 1.249}, {"member": "In", "r²SCAN": 1.253, "LDA": 1.246, "PBE0": 1.254, "ωB97M-V": 1.255, "Hartree–Fock": 1.264, "MP2": 1.254, "CCSD(T)": 1.256}, {"member": "Sn", "r²SCAN": 1.258, "LDA": 1.251, "PBE0": 1.259, "ωB97M-V": 1.26, "Hartree–Fock": 1.269, "MP2": 1.259, "CCSD(T)": 1.261}, {"member": "Sb", "r²SCAN": 1.263, "LDA": 1.256, "PBE0": 1.264, "ωB97M-V": 1.265, "Hartree–Fock": 1.274, "MP2": 1.264, "CCSD(T)": 1.266}, {"member": "Te", "r²SCAN": 1.265, "LDA": 1.258, "PBE0": 1.266, "ωB97M-V": 1.268, "Hartree–Fock": 1.277}, {"member": "I", "r²SCAN": 1.268, "LDA": 1.262, "PBE0": 1.269, "ωB97M-V": 1.27, "Hartree–Fock": 1.28, "MP2": 1.271, "CCSD(T)": 1.273}, {"member": "Xe", "r²SCAN": 1.274, "LDA": 1.267, "PBE0": 1.274, "ωB97M-V": 1.275, "Hartree–Fock": 1.285, "MP2": 1.275, "CCSD(T)": 1.277}, {"member": "Cs", "r²SCAN": 1.268, "LDA": 1.262, "PBE0": 1.269, "ωB97M-V": 1.27, "Hartree–Fock": 1.28, "MP2": 1.27, "CCSD(T)": 1.273}, {"member": "Ba", "r²SCAN": 1.257, "LDA": 1.251, "PBE0": 1.258, "ωB97M-V": 1.26, "Hartree–Fock": 1.271, "MP2": 1.26, "CCSD(T)": 1.263}, {"member": "La", "r²SCAN": 1.243, "LDA": 1.236, "PBE0": 1.244, "ωB97M-V": 1.245, "Hartree–Fock": 1.259}, {"member": "Lu", "r²SCAN": 1.202, "LDA": 1.197, "PBE0": 1.203, "ωB97M-V": 1.205, "Hartree–Fock": 1.21, "MP2": 1.199, "CCSD(T)": 1.204}, {"member": "Hf", "r²SCAN": 1.206, "LDA": 1.201, "PBE0": 1.207, "ωB97M-V": 1.209, "Hartree–Fock": 1.214, "MP2": 1.202, "CCSD(T)": 1.207}, {"member": "Ta", "r²SCAN": 1.212, "LDA": 1.207, "PBE0": 1.213, "ωB97M-V": 1.214, "Hartree–Fock": 1.22}, {"member": "W", "r²SCAN": 1.219, "LDA": 1.212, "PBE0": 1.219, "ωB97M-V": 1.219, "Hartree–Fock": 1.227}, {"member": "Re", "r²SCAN": 1.225, "LDA": 1.219, "PBE0": 1.225, "ωB97M-V": 1.227, "Hartree–Fock": 1.234, "MP2": 1.227, "CCSD(T)": 1.229}, {"member": "Os", "r²SCAN": 1.227, "LDA": 1.221, "PBE0": 1.228, "ωB97M-V": 1.229, "Hartree–Fock": 1.236, "MP2": 1.228, "CCSD(T)": 1.23}, {"member": "Ir", "r²SCAN": 1.236, "LDA": 1.229, "PBE0": 1.236, "ωB97M-V": 1.236, "Hartree–Fock": 1.244, "MP2": 1.236, "CCSD(T)": 1.238}, {"member": "Pt", "r²SCAN": 1.251, "LDA": 1.245, "PBE0": 1.252, "ωB97M-V": 1.253, "Hartree–Fock": 1.26, "MP2": 1.252, "CCSD(T)": 1.254}, {"member": "Au", "r²SCAN": 1.273, "LDA": 1.267, "PBE0": 1.274, "ωB97M-V": 1.276, "Hartree–Fock": 1.281, "MP2": 1.275, "CCSD(T)": 1.277}, {"member": "Hg", "r²SCAN": 1.294, "LDA": 1.287, "PBE0": 1.295, "ωB97M-V": 1.296, "Hartree–Fock": 1.305, "MP2": 1.295, "CCSD(T)": 1.297}, {"member": "Pb", "r²SCAN": 1.308, "LDA": 1.301, "PBE0": 1.308, "ωB97M-V": 1.31, "Hartree–Fock": 1.32, "MP2": 1.308, "CCSD(T)": 1.311}, {"member": "Bi", "r²SCAN": 1.315, "LDA": 1.308, "PBE0": 1.315, "ωB97M-V": 1.317, "Hartree–Fock": 1.327, "MP2": 1.315, "CCSD(T)": 1.318}], "agreement": {"margin": 0.005, "all methods but Hartree–Fock": {"on_each_member's_sign": {"agree": 69, "disagree": 0}, "on_each_pair's_order": {"agree": 2246, "disagree": 0, "too_close_to_tell": 100}}, "all methods": {"on_each_member's_sign": {"agree": 69, "disagree": 0}, "on_each_pair's_order": {"agree": 2241, "disagree": 0, "too_close_to_tell": 105}}, "LDA against r²SCAN": {"on_each_member's_sign": {"agree": 69, "disagree": 0}, "on_each_pair's_order": {"agree": 2252, "disagree": 0, "too_close_to_tell": 94}, "mean_difference": -0.00564, "mean_absolute_difference_as_percent_of_the_mean_size": 0.5, "mean_absolute_difference_in_changes_between_members_as_percent_of_their_mean_size": 0.7}, "PBE0 against r²SCAN": {"on_each_member's_sign": {"agree": 69, "disagree": 0}, "on_each_pair's_order": {"agree": 2258, "disagree": 0, "too_close_to_tell": 88}, "mean_difference": 0.000725, "mean_absolute_difference_as_percent_of_the_mean_size": 0.1, "mean_absolute_difference_in_changes_between_members_as_percent_of_their_mean_size": 0.4}, "ωB97M-V against r²SCAN": {"on_each_member's_sign": {"agree": 69, "disagree": 0}, "on_each_pair's_order": {"agree": 2250, "disagree": 0, "too_close_to_tell": 96}, "mean_difference": 0.00178, "mean_absolute_difference_as_percent_of_the_mean_size": 0.2, "mean_absolute_difference_in_changes_between_members_as_percent_of_their_mean_size": 0.7}, "MP2 against r²SCAN": {"on_each_member's_sign": {"agree": 64, "disagree": 0}, "on_each_pair's_order": {"agree": 1934, "disagree": 0, "too_close_to_tell": 82}, "mean_difference": 3.13e-05, "mean_absolute_difference_as_percent_of_the_mean_size": 0.1, "mean_absolute_difference_in_changes_between_members_as_percent_of_their_mean_size": 1.4}, "CCSD(T) against r²SCAN": {"on_each_member's_sign": {"agree": 64, "disagree": 0}, "on_each_pair's_order": {"agree": 1934, "disagree": 0, "too_close_to_tell": 82}, "mean_difference": 0.00238, "mean_absolute_difference_as_percent_of_the_mean_size": 0.2, "mean_absolute_difference_in_changes_between_members_as_percent_of_their_mean_size": 1.1}, "Hartree–Fock against r²SCAN": {"on_each_member's_sign": {"agree": 69, "disagree": 0}, "on_each_pair's_order": {"agree": 2251, "disagree": 0, "too_close_to_tell": 95}, "mean_difference": 0.009, "mean_absolute_difference_as_percent_of_the_mean_size": 0.8, "mean_absolute_difference_in_changes_between_members_as_percent_of_their_mean_size": 2.0}}}, {"quantity": "the closest approach at 100 eV less the ZBL formula's, in % of that", "methods_and_checks": [{"for": ["H", "He", "Li", "Be", "B", "C", "N", "O", "F", "Ne", "Na", "Mg", "Al", "Si", "P", "S", "Cl", "Ar", "K", "Ca", "Sc", "Ti", "V", "Cr", "Mn", "Fe", "Co", "Ni", "Cu", "Zn", "Ga", "Ge", "As", "Se", "Br", "Kr", "Rb", "Sr", "Y", "Zr", "Nb", "Mo", "Ru", "Rh", "Pd", "Ag", "Cd", "In", "Sn", "Sb", "Te", "I", "Xe", "Cs", "Ba", "La", "Lu", "Hf", "Ta", "W", "Re", "Os", "Ir", "Pt", "Au", "Hg", "Pb", "Bi"], "about": "All-electron calculations in PySCF, spin-unrestricted, with scalar relativity (spin-free X2C), Gaussian nuclei, density fitting and no spin–orbit coupling. The basis is Dyall's uncontracted all-electron triple-zeta one, to which we added even-tempered diffuse functions, and d and f functions in its gaps. It has no counterpoise correction. Of the functionals, r²SCAN is the main one, and only ωB97M-V has a term for dispersion. At each distance r²SCAN searched the spins and the numbers of filled σ, π, δ and φ orbitals, in the like double-zeta basis, with real orbitals and the symmetry C2v. It moved one electron at a time, tried the neighbouring distances' configurations and orbitals, and tried opposite spins on the two atoms. The other methods ranked up to twelve of its configurations within 2 eV of its lowest, in that basis. Its own lowest few and each of theirs were then run in the triple-zeta basis, where each method gives its lowest. They all start from r²SCAN's orbitals, so they can miss a state that it puts higher or lacks, as where Hartree–Fock would part the two spins further, or slide into another of the same symmetry. No solution's stability was tested, so one may be a saddle point, and too high. For each free atom, up to eight within 2 eV were run in every method. A d-block atom was also run from every high-spin filling of its s and d orbitals, and of their hybrids. Under about 100 eV, Hartree–Fock then made a like search of its own for the pair, and gives the lower of its two results. MP2 and CCSD(T) weren't run on that search's states. The turning point of a head-on collision with that energy in the centre-of-mass frame, by interpolating each method's energies. MP2 and CCSD(T) freeze the inner shells of heavy pairs. Hartree–Fock has no correlation, so it's also tallied apart. Pairs of noble gases missed our check against 26 curves of 14 pairs, which were fitted to the scattering of fast beams between 1954 and 1974, and mostly come from one review (Leonas, Sov. Phys. Usp. 15, 266 (1973)). At the middles of those curves, from 0.4 to 78 eV, r²SCAN's closest approach is off by a mean 5.4% (the mark was 5%, the signed mean is +3.7% and the worst 13%), CCSD(T)'s by 5.4% and the ZBL formula's by 9.7%. In its changes between pairs, of a mean 0.61 Å, r²SCAN is off by 21% (the mark was a third), with the right sign in 219 of the 222 over 0.1 Å. Other pairs are unchecked."}, {"for": ["Tc"], "about": "All-electron calculations in PySCF, spin-unrestricted, with scalar relativity (spin-free X2C), Gaussian nuclei, density fitting and no spin–orbit coupling. The basis is Dyall's uncontracted all-electron triple-zeta one, to which we added even-tempered diffuse functions, and d and f functions in its gaps. It has no counterpoise correction. Of the functionals, r²SCAN is the main one, and only ωB97M-V has a term for dispersion. At each distance r²SCAN searched the spins and the numbers of filled σ, π, δ and φ orbitals, in the like double-zeta basis, with real orbitals and the symmetry C2v. It moved one electron at a time, tried the neighbouring distances' configurations and orbitals, and tried opposite spins on the two atoms. The other methods ranked up to twelve of its configurations within 2 eV of its lowest, in that basis. Its own lowest few and each of theirs were then run in the triple-zeta basis, where each method gives its lowest. They all start from r²SCAN's orbitals, so they can miss a state that it puts higher or lacks, as where Hartree–Fock would part the two spins further, or slide into another of the same symmetry. No solution's stability was tested, so one may be a saddle point, and too high. For each free atom, up to eight within 2 eV were run in every method. A d-block atom was also run from every high-spin filling of its s and d orbitals, and of their hybrids. Under about 100 eV, Hartree–Fock then made a like search of its own for the pair, and gives the lower of its two results. MP2 and CCSD(T) weren't run on that search's states. Since r²SCAN doesn't keep Tc's d⁵s², every method, with MP2 and CCSD(T), was also run under about 15 eV from the free atoms' Hartree–Fock orbitals, with Tc in that state and any spins opposed, and gives its lowest result. The turning point of a head-on collision with that energy in the centre-of-mass frame, by interpolating each method's energies. MP2 and CCSD(T) freeze the inner shells of heavy pairs. Hartree–Fock has no correlation, so it's also tallied apart. Pairs of noble gases missed our check against 26 curves of 14 pairs, which were fitted to the scattering of fast beams between 1954 and 1974, and mostly come from one review (Leonas, Sov. Phys. Usp. 15, 266 (1973)). At the middles of those curves, from 0.4 to 78 eV, r²SCAN's closest approach is off by a mean 5.4% (the mark was 5%, the signed mean is +3.7% and the worst 13%), CCSD(T)'s by 5.4% and the ZBL formula's by 9.7%. In its changes between pairs, of a mean 0.61 Å, r²SCAN is off by 21% (the mark was a third), with the right sign in 219 of the 222 over 0.1 Å. Other pairs are unchecked."}], "members": [{"member": "H", "r²SCAN": -11.6, "LDA": -11.8, "PBE0": -11.6, "ωB97M-V": -11.6, "Hartree–Fock": -11.3, "MP2": -11.8, "CCSD(T)": -11.7}, {"member": "He", "r²SCAN": -11.0, "LDA": -11.3, "PBE0": -10.9, "ωB97M-V": -10.9, "Hartree–Fock": -10.5, "MP2": -11.3, "CCSD(T)": -11.1}, {"member": "Li", "r²SCAN": -9.4, "LDA": -9.8, "PBE0": -9.3, "ωB97M-V": -9.3, "Hartree–Fock": -8.8, "MP2": -9.5, "CCSD(T)": -9.4}, {"member": "Be", "r²SCAN": -8.4, "LDA": -9.0, "PBE0": -8.4, "ωB97M-V": -8.3, "Hartree–Fock": -7.8, "MP2": -8.6, "CCSD(T)": -8.4}, {"member": "B", "r²SCAN": -9.5, "LDA": -9.9, "PBE0": -9.5, "ωB97M-V": -9.4, "Hartree–Fock": -9.0, "MP2": -9.5, "CCSD(T)": -9.4}, {"member": "C", "r²SCAN": -11.4, "LDA": -11.9, "PBE0": -11.4, "ωB97M-V": -11.4, "Hartree–Fock": -10.9, "MP2": -11.6, "CCSD(T)": -11.4}, {"member": "N", "r²SCAN": -11.9, "LDA": -12.4, "PBE0": -11.9, "ωB97M-V": -11.9, "Hartree–Fock": -11.4, "MP2": -11.9, "CCSD(T)": -11.8}, {"member": "O", "r²SCAN": -11.7, "LDA": -12.2, "PBE0": -11.7, "ωB97M-V": -11.6, "Hartree–Fock": -11.2, "MP2": -11.7, "CCSD(T)": -11.6}, {"member": "F", "r²SCAN": -10.0, "LDA": -10.6, "PBE0": -10.0, "ωB97M-V": -10.0, "Hartree–Fock": -9.4, "MP2": -9.9, "CCSD(T)": -9.9}, {"member": "Ne", "r²SCAN": -7.0, "LDA": -7.5, "PBE0": -7.0, "ωB97M-V": -6.9, "Hartree–Fock": -6.3, "MP2": -7.1, "CCSD(T)": -7.0}, {"member": "Na", "r²SCAN": -5.8, "LDA": -6.3, "PBE0": -5.8, "ωB97M-V": -5.6, "Hartree–Fock": -5.2, "MP2": -5.6, "CCSD(T)": -5.5}, {"member": "Mg", "r²SCAN": -5.1, "LDA": -5.5, "PBE0": -5.0, "ωB97M-V": -4.9, "Hartree–Fock": -4.6, "MP2": -4.7, "CCSD(T)": -4.6}, {"member": "Al", "r²SCAN": -5.2, "LDA": -5.7, "PBE0": -5.2, "ωB97M-V": -5.1, "Hartree–Fock": -4.7, "MP2": -5.0, "CCSD(T)": -4.9}, {"member": "Si", "r²SCAN": -5.9, "LDA": -6.3, "PBE0": -5.8, "ωB97M-V": -5.7, "Hartree–Fock": -5.2, "MP2": -5.7, "CCSD(T)": -5.6}, {"member": "P", "r²SCAN": -6.4, "LDA": -6.8, "PBE0": -6.3, "ωB97M-V": -6.3, "Hartree–Fock": -5.8, "MP2": -6.3, "CCSD(T)": -6.2}, {"member": "S", "r²SCAN": -6.9, "LDA": -7.3, "PBE0": -6.8, "ωB97M-V": -6.7, "Hartree–Fock": -6.2, "MP2": -6.9, "CCSD(T)": -6.7}, {"member": "Cl", "r²SCAN": -6.8, "LDA": -7.3, "PBE0": -6.8, "ωB97M-V": -6.7, "Hartree–Fock": -6.1, "MP2": -6.9, "CCSD(T)": -6.7}, {"member": "Ar", "r²SCAN": -6.1, "LDA": -6.7, "PBE0": -6.1, "ωB97M-V": -5.9, "Hartree–Fock": -5.2, "MP2": -6.3, "CCSD(T)": -6.0}, {"member": "K", "r²SCAN": -6.5, "LDA": -7.0, "PBE0": -6.4, "ωB97M-V": -6.3, "Hartree–Fock": -5.5, "MP2": -6.7, "CCSD(T)": -6.4}, {"member": "Ca", "r²SCAN": -7.5, "LDA": -8.0, "PBE0": -7.4, "ωB97M-V": -7.3, "Hartree–Fock": -6.5, "MP2": -7.4, "CCSD(T)": -7.1}, {"member": "Sc", "r²SCAN": -8.7, "LDA": -9.2, "PBE0": -8.6, "ωB97M-V": -8.5, "Hartree–Fock": -7.7, "MP2": -8.6, "CCSD(T)": -8.3}, {"member": "Ti", "r²SCAN": -9.4, "LDA": -9.9, "PBE0": -9.3, "ωB97M-V": -9.2, "Hartree–Fock": -8.4, "MP2": -9.7, "CCSD(T)": -9.3}, {"member": "V", "r²SCAN": -9.8, "LDA": -10.3, "PBE0": -9.8, "ωB97M-V": -9.7, "Hartree–Fock": -8.9, "MP2": -10.2, "CCSD(T)": -9.8}, {"member": "Cr", "r²SCAN": -10.1, "LDA": -10.6, "PBE0": -10.1, "ωB97M-V": -10.0, "Hartree–Fock": -9.2, "MP2": -10.5, "CCSD(T)": -10.1}, {"member": "Mn", "r²SCAN": -10.5, "LDA": -11.0, "PBE0": -10.4, "ωB97M-V": -10.2, "Hartree–Fock": -9.2, "MP2": -10.3, "CCSD(T)": -10.0}, {"member": "Fe", "r²SCAN": -11.1, "LDA": -11.6, "PBE0": -11.0, "ωB97M-V": -10.9, "Hartree–Fock": -9.9, "MP2": -11.1, "CCSD(T)": -10.8}, {"member": "Co", "r²SCAN": -11.2, "LDA": -11.7, "PBE0": -11.1, "ωB97M-V": -10.9, "Hartree–Fock": -10.0, "MP2": -11.3, "CCSD(T)": -10.9}, {"member": "Ni", "r²SCAN": -10.8, "LDA": -11.3, "PBE0": -10.7, "ωB97M-V": -10.6, "Hartree–Fock": -9.8, "MP2": -11.0, "CCSD(T)": -10.7}, {"member": "Cu", "r²SCAN": -10.2, "LDA": -10.5, "PBE0": -10.0, "ωB97M-V": -10.0, "Hartree–Fock": -9.5, "MP2": -10.1, "CCSD(T)": -10.0}, {"member": "Zn", "r²SCAN": -9.0, "LDA": -9.4, "PBE0": -8.9, "ωB97M-V": -8.8, "Hartree–Fock": -8.3, "MP2": -8.9, "CCSD(T)": -8.8}, {"member": "Ga", "r²SCAN": -8.5, "LDA": -8.9, "PBE0": -8.4, "ωB97M-V": -8.3, "Hartree–Fock": -7.7, "MP2": -8.5, "CCSD(T)": -8.3}, {"member": "Ge", "r²SCAN": -8.2, "LDA": -8.7, "PBE0": -8.1, "ωB97M-V": -8.0, "Hartree–Fock": -7.5, "MP2": -8.2, "CCSD(T)": -8.0}, {"member": "As", "r²SCAN": -7.9, "LDA": -8.3, "PBE0": -7.8, "ωB97M-V": -7.7, "Hartree–Fock": -7.2, "MP2": -7.7, "CCSD(T)": -7.6}, {"member": "Se", "r²SCAN": -7.8, "LDA": -8.2, "PBE0": -7.7, "ωB97M-V": -7.6, "Hartree–Fock": -7.1, "MP2": -7.7, "CCSD(T)": -7.5}, {"member": "Br", "r²SCAN": -7.3, "LDA": -7.7, "PBE0": -7.2, "ωB97M-V": -7.1, "Hartree–Fock": -6.6, "MP2": -7.3, "CCSD(T)": -7.1}, {"member": "Kr", "r²SCAN": -6.4, "LDA": -6.9, "PBE0": -6.4, "ωB97M-V": -6.3, "Hartree–Fock": -5.8, "MP2": -6.5, "CCSD(T)": -6.3}, {"member": "Rb", "r²SCAN": -6.5, "LDA": -6.9, "PBE0": -6.5, "ωB97M-V": -6.4, "Hartree–Fock": -5.8, "MP2": -6.5, "CCSD(T)": -6.4}, {"member": "Sr", "r²SCAN": -6.9, "LDA": -7.3, "PBE0": -6.9, "ωB97M-V": -6.7, "Hartree–Fock": -6.2}, {"member": "Y", "r²SCAN": -7.5, "LDA": -7.9, "PBE0": -7.5, "ωB97M-V": -7.4, "Hartree–Fock": -6.9, "MP2": -7.5, "CCSD(T)": -7.3}, {"member": "Zr", "r²SCAN": -7.9, "LDA": -8.3, "PBE0": -7.9, "ωB97M-V": -7.8, "Hartree–Fock": -7.3, "MP2": -8.0, "CCSD(T)": -7.8}, {"member": "Nb", "r²SCAN": -7.9, "LDA": -8.4, "PBE0": -8.0, "ωB97M-V": -7.9, "Hartree–Fock": -7.4, "MP2": -8.1, "CCSD(T)": -7.9}, {"member": "Mo", "r²SCAN": -7.9, "LDA": -8.4, "PBE0": -7.9, "ωB97M-V": -7.9, "Hartree–Fock": -7.3, "MP2": -8.2, "CCSD(T)": -8.0}, {"member": "Tc", "r²SCAN": -8.2, "LDA": -8.7, "PBE0": -8.2, "ωB97M-V": -8.2, "Hartree–Fock": -7.4, "MP2": -8.1, "CCSD(T)": -8.0}, {"member": "Ru", "r²SCAN": -8.3, "LDA": -8.8, "PBE0": -8.3, "ωB97M-V": -8.3, "Hartree–Fock": -7.7, "MP2": -8.3, "CCSD(T)": -8.2}, {"member": "Rh", "r²SCAN": -7.9, "LDA": -8.3, "PBE0": -7.9, "ωB97M-V": -7.8, "Hartree–Fock": -7.3, "MP2": -7.9, "CCSD(T)": -7.7}, {"member": "Pd", "r²SCAN": -6.8, "LDA": -7.1, "PBE0": -6.7, "ωB97M-V": -6.5, "Hartree–Fock": -6.3, "MP2": -6.6, "CCSD(T)": -6.5}, {"member": "Ag", "r²SCAN": -5.4, "LDA": -5.8, "PBE0": -5.3, "ωB97M-V": -5.2, "Hartree–Fock": -4.7, "MP2": -5.3, "CCSD(T)": -5.1}, {"member": "Cd", "r²SCAN": -4.4, "LDA": -4.9, "PBE0": -4.4, "ωB97M-V": -4.3, "Hartree–Fock": -3.6, "MP2": -4.4, "CCSD(T)": -4.2}, {"member": "In", "r²SCAN": -4.2, "LDA": -4.7, "PBE0": -4.1, "ωB97M-V": -4.0, "Hartree–Fock": -3.3, "MP2": -4.1, "CCSD(T)": -3.9}, {"member": "Sn", "r²SCAN": -4.0, "LDA": -4.5, "PBE0": -3.9, "ωB97M-V": -3.8, "Hartree–Fock": -3.1, "MP2": -3.9, "CCSD(T)": -3.7}, {"member": "Sb", "r²SCAN": -3.8, "LDA": -4.3, "PBE0": -3.8, "ωB97M-V": -3.7, "Hartree–Fock": -3.0, "MP2": -3.7, "CCSD(T)": -3.6}, {"member": "Te", "r²SCAN": -3.8, "LDA": -4.4, "PBE0": -3.8, "ωB97M-V": -3.7, "Hartree–Fock": -3.0}, {"member": "I", "r²SCAN": -3.8, "LDA": -4.3, "PBE0": -3.8, "ωB97M-V": -3.7, "Hartree–Fock": -3.0, "MP2": -3.6, "CCSD(T)": -3.5}, {"member": "Xe", "r²SCAN": -3.6, "LDA": -4.2, "PBE0": -3.6, "ωB97M-V": -3.5, "Hartree–Fock": -2.8, "MP2": -3.5, "CCSD(T)": -3.3}, {"member": "Cs", "r²SCAN": -4.2, "LDA": -4.7, "PBE0": -4.2, "ωB97M-V": -4.1, "Hartree–Fock": -3.3, "MP2": -4.1, "CCSD(T)": -3.9}, {"member": "Ba", "r²SCAN": -5.3, "LDA": -5.7, "PBE0": -5.2, "ωB97M-V": -5.1, "Hartree–Fock": -4.2, "MP2": -5.0, "CCSD(T)": -4.8}, {"member": "La", "r²SCAN": -6.5, "LDA": -7.1, "PBE0": -6.4, "ωB97M-V": -6.4, "Hartree–Fock": -5.3}, {"member": "Lu", "r²SCAN": -11.7, "LDA": -12.1, "PBE0": -11.6, "ωB97M-V": -11.5, "Hartree–Fock": -11.1, "MP2": -11.9, "CCSD(T)": -11.6}, {"member": "Hf", "r²SCAN": -11.6, "LDA": -11.9, "PBE0": -11.5, "ωB97M-V": -11.4, "Hartree–Fock": -11.0, "MP2": -11.8, "CCSD(T)": -11.5}, {"member": "Ta", "r²SCAN": -11.3, "LDA": -11.6, "PBE0": -11.2, "ωB97M-V": -11.1, "Hartree–Fock": -10.7}, {"member": "W", "r²SCAN": -10.9, "LDA": -11.3, "PBE0": -10.9, "ωB97M-V": -10.8, "Hartree–Fock": -10.2}, {"member": "Re", "r²SCAN": -10.6, "LDA": -11.0, "PBE0": -10.5, "ωB97M-V": -10.4, "Hartree–Fock": -9.8, "MP2": -10.4, "CCSD(T)": -10.3}, {"member": "Os", "r²SCAN": -10.5, "LDA": -11.0, "PBE0": -10.5, "ωB97M-V": -10.4, "Hartree–Fock": -9.9, "MP2": -10.4, "CCSD(T)": -10.3}, {"member": "Ir", "r²SCAN": -10.0, "LDA": -10.5, "PBE0": -10.0, "ωB97M-V": -9.9, "Hartree–Fock": -9.4, "MP2": -10.0, "CCSD(T)": -9.8}, {"member": "Pt", "r²SCAN": -9.0, "LDA": -9.4, "PBE0": -8.9, "ωB97M-V": -8.8, "Hartree–Fock": -8.4, "MP2": -8.9, "CCSD(T)": -8.8}, {"member": "Au", "r²SCAN": -7.5, "LDA": -7.9, "PBE0": -7.4, "ωB97M-V": -7.3, "Hartree–Fock": -7.0, "MP2": -7.4, "CCSD(T)": -7.2}, {"member": "Hg", "r²SCAN": -6.1, "LDA": -6.6, "PBE0": -6.1, "ωB97M-V": -6.0, "Hartree–Fock": -5.3, "MP2": -6.1, "CCSD(T)": -5.9}, {"member": "Pb", "r²SCAN": -5.4, "LDA": -5.8, "PBE0": -5.3, "ωB97M-V": -5.2, "Hartree–Fock": -4.5, "MP2": -5.3, "CCSD(T)": -5.1}, {"member": "Bi", "r²SCAN": -4.9, "LDA": -5.5, "PBE0": -4.9, "ωB97M-V": -4.8, "Hartree–Fock": -4.1, "MP2": -4.9, "CCSD(T)": -4.7}], "agreement": {"margin": 0.5, "all methods but Hartree–Fock": {"on_each_member's_sign": {"agree": 69, "disagree": 0}, "on_each_pair's_order": {"agree": 2010, "disagree": 0, "too_close_to_tell": 336}}, "all methods": {"on_each_member's_sign": {"agree": 69, "disagree": 0}, "on_each_pair's_order": {"agree": 1982, "disagree": 0, "too_close_to_tell": 364}}, "LDA against r²SCAN": {"on_each_member's_sign": {"agree": 69, "disagree": 0}, "on_each_pair's_order": {"agree": 2043, "disagree": 0, "too_close_to_tell": 303}, "mean_difference": -0.457, "mean_absolute_difference_as_percent_of_the_mean_size": 5.8, "mean_absolute_difference_in_changes_between_members_as_percent_of_their_mean_size": 3.1}, "PBE0 against r²SCAN": {"on_each_member's_sign": {"agree": 69, "disagree": 0}, "on_each_pair's_order": {"agree": 2045, "disagree": 0, "too_close_to_tell": 301}, "mean_difference": 0.0493, "mean_absolute_difference_as_percent_of_the_mean_size": 0.7, "mean_absolute_difference_in_changes_between_members_as_percent_of_their_mean_size": 2.0}, "ωB97M-V against r²SCAN": {"on_each_member's_sign": {"agree": 69, "disagree": 0}, "on_each_pair's_order": {"agree": 2041, "disagree": 0, "too_close_to_tell": 305}, "mean_difference": 0.141, "mean_absolute_difference_as_percent_of_the_mean_size": 1.8, "mean_absolute_difference_in_changes_between_members_as_percent_of_their_mean_size": 2.9}, "MP2 against r²SCAN": {"on_each_member's_sign": {"agree": 64, "disagree": 0}, "on_each_pair's_order": {"agree": 1744, "disagree": 0, "too_close_to_tell": 272}, "mean_difference": 0.0, "mean_absolute_difference_as_percent_of_the_mean_size": 1.6, "mean_absolute_difference_in_changes_between_members_as_percent_of_their_mean_size": 6.7}, "CCSD(T) against r²SCAN": {"on_each_member's_sign": {"agree": 64, "disagree": 0}, "on_each_pair's_order": {"agree": 1745, "disagree": 0, "too_close_to_tell": 271}, "mean_difference": 0.187, "mean_absolute_difference_as_percent_of_the_mean_size": 2.5, "mean_absolute_difference_in_changes_between_members_as_percent_of_their_mean_size": 5.6}, "Hartree–Fock against r²SCAN": {"on_each_member's_sign": {"agree": 69, "disagree": 0}, "on_each_pair's_order": {"agree": 2009, "disagree": 0, "too_close_to_tell": 337}, "mean_difference": 0.733, "mean_absolute_difference_as_percent_of_the_mean_size": 9.3, "mean_absolute_difference_in_changes_between_members_as_percent_of_their_mean_size": 7.9}}}, {"quantity": "the closest approach at 1000 eV, in Å", "methods_and_checks": [{"for": ["H", "He", "Li", "Be", "B", "C", "N", "O", "F", "Ne", "Na", "Mg", "Al", "Si", "P", "S", "Cl", "Ar", "K", "Ca", "Sc", "Ti", "V", "Cr", "Mn", "Fe", "Co", "Ni", "Cu", "Zn", "Ga", "Ge", "As", "Se", "Br", "Kr", "Rb", "Sr", "Y", "Zr", "Nb", "Mo", "Ru", "Rh", "Pd", "Ag", "Cd", "In", "Sn", "Sb", "Te", "I", "Xe", "Cs", "Ba", "La", "Lu", "Hf", "Ta", "W", "Re", "Os", "Ir", "Pt", "Au", "Hg", "Pb", "Bi"], "about": "All-electron calculations in PySCF, spin-unrestricted, with scalar relativity (spin-free X2C), Gaussian nuclei, density fitting and no spin–orbit coupling. The basis is Dyall's uncontracted all-electron triple-zeta one, to which we added even-tempered diffuse functions, and d and f functions in its gaps. It has no counterpoise correction. Of the functionals, r²SCAN is the main one, and only ωB97M-V has a term for dispersion. At each distance r²SCAN searched the spins and the numbers of filled σ, π, δ and φ orbitals, in the like double-zeta basis, with real orbitals and the symmetry C2v. It moved one electron at a time, tried the neighbouring distances' configurations and orbitals, and tried opposite spins on the two atoms. The other methods ranked up to twelve of its configurations within 2 eV of its lowest, in that basis. Its own lowest few and each of theirs were then run in the triple-zeta basis, where each method gives its lowest. They all start from r²SCAN's orbitals, so they can miss a state that it puts higher or lacks, as where Hartree–Fock would part the two spins further, or slide into another of the same symmetry. No solution's stability was tested, so one may be a saddle point, and too high. For each free atom, up to eight within 2 eV were run in every method. A d-block atom was also run from every high-spin filling of its s and d orbitals, and of their hybrids. Under about 100 eV, Hartree–Fock then made a like search of its own for the pair, and gives the lower of its two results. MP2 and CCSD(T) weren't run on that search's states. The turning point of a head-on collision with that energy in the centre-of-mass frame, by interpolating each method's energies. MP2 and CCSD(T) freeze the inner shells of heavy pairs. Hartree–Fock has no correlation, so it's also tallied apart. Pairs of noble gases missed our check against 26 curves of 14 pairs, which were fitted to the scattering of fast beams between 1954 and 1974, and mostly come from one review (Leonas, Sov. Phys. Usp. 15, 266 (1973)). At the middles of those curves, from 0.4 to 78 eV, r²SCAN's closest approach is off by a mean 5.4% (the mark was 5%, the signed mean is +3.7% and the worst 13%), CCSD(T)'s by 5.4% and the ZBL formula's by 9.7%. In its changes between pairs, of a mean 0.61 Å, r²SCAN is off by 21% (the mark was a third), with the right sign in 219 of the 222 over 0.1 Å. Other pairs are unchecked."}, {"for": ["Tc"], "about": "All-electron calculations in PySCF, spin-unrestricted, with scalar relativity (spin-free X2C), Gaussian nuclei, density fitting and no spin–orbit coupling. The basis is Dyall's uncontracted all-electron triple-zeta one, to which we added even-tempered diffuse functions, and d and f functions in its gaps. It has no counterpoise correction. Of the functionals, r²SCAN is the main one, and only ωB97M-V has a term for dispersion. At each distance r²SCAN searched the spins and the numbers of filled σ, π, δ and φ orbitals, in the like double-zeta basis, with real orbitals and the symmetry C2v. It moved one electron at a time, tried the neighbouring distances' configurations and orbitals, and tried opposite spins on the two atoms. The other methods ranked up to twelve of its configurations within 2 eV of its lowest, in that basis. Its own lowest few and each of theirs were then run in the triple-zeta basis, where each method gives its lowest. They all start from r²SCAN's orbitals, so they can miss a state that it puts higher or lacks, as where Hartree–Fock would part the two spins further, or slide into another of the same symmetry. No solution's stability was tested, so one may be a saddle point, and too high. For each free atom, up to eight within 2 eV were run in every method. A d-block atom was also run from every high-spin filling of its s and d orbitals, and of their hybrids. Under about 100 eV, Hartree–Fock then made a like search of its own for the pair, and gives the lower of its two results. MP2 and CCSD(T) weren't run on that search's states. Since r²SCAN doesn't keep Tc's d⁵s², every method, with MP2 and CCSD(T), was also run under about 15 eV from the free atoms' Hartree–Fock orbitals, with Tc in that state and any spins opposed, and gives its lowest result. The turning point of a head-on collision with that energy in the centre-of-mass frame, by interpolating each method's energies. MP2 and CCSD(T) freeze the inner shells of heavy pairs. Hartree–Fock has no correlation, so it's also tallied apart. Pairs of noble gases missed our check against 26 curves of 14 pairs, which were fitted to the scattering of fast beams between 1954 and 1974, and mostly come from one review (Leonas, Sov. Phys. Usp. 15, 266 (1973)). At the middles of those curves, from 0.4 to 78 eV, r²SCAN's closest approach is off by a mean 5.4% (the mark was 5%, the signed mean is +3.7% and the worst 13%), CCSD(T)'s by 5.4% and the ZBL formula's by 9.7%. In its changes between pairs, of a mean 0.61 Å, r²SCAN is off by 21% (the mark was a third), with the right sign in 219 of the 222 over 0.1 Å. Other pairs are unchecked."}], "members": [{"member": "H", "r²SCAN": 0.225, "LDA": 0.225, "PBE0": 0.225, "ωB97M-V": 0.225, "Hartree–Fock": 0.225, "MP2": 0.225, "CCSD(T)": 0.225}, {"member": "He", "r²SCAN": 0.303, "LDA": 0.303, "PBE0": 0.303, "ωB97M-V": 0.303, "Hartree–Fock": 0.303, "MP2": 0.303, "CCSD(T)": 0.303}, {"member": "Li", "r²SCAN": 0.355, "LDA": 0.355, "PBE0": 0.355, "ωB97M-V": 0.355, "Hartree–Fock": 0.356, "MP2": 0.355, "CCSD(T)": 0.355}, {"member": "Be", "r²SCAN": 0.394, "LDA": 0.393, "PBE0": 0.394, "ωB97M-V": 0.394, "Hartree–Fock": 0.394, "MP2": 0.393, "CCSD(T)": 0.393}, {"member": "B", "r²SCAN": 0.423, "LDA": 0.423, "PBE0": 0.423, "ωB97M-V": 0.424, "Hartree–Fock": 0.424, "MP2": 0.423, "CCSD(T)": 0.423}, {"member": "C", "r²SCAN": 0.448, "LDA": 0.448, "PBE0": 0.448, "ωB97M-V": 0.448, "Hartree–Fock": 0.449, "MP2": 0.448, "CCSD(T)": 0.448}, {"member": "N", "r²SCAN": 0.47, "LDA": 0.47, "PBE0": 0.47, "ωB97M-V": 0.471, "Hartree–Fock": 0.471, "MP2": 0.471, "CCSD(T)": 0.471}, {"member": "O", "r²SCAN": 0.49, "LDA": 0.489, "PBE0": 0.49, "ωB97M-V": 0.49, "Hartree–Fock": 0.49, "MP2": 0.49, "CCSD(T)": 0.49}, {"member": "F", "r²SCAN": 0.507, "LDA": 0.506, "PBE0": 0.507, "ωB97M-V": 0.507, "Hartree–Fock": 0.507, "MP2": 0.507, "CCSD(T)": 0.507}, {"member": "Ne", "r²SCAN": 0.524, "LDA": 0.523, "PBE0": 0.524, "ωB97M-V": 0.524, "Hartree–Fock": 0.524, "MP2": 0.524, "CCSD(T)": 0.524}, {"member": "Na", "r²SCAN": 0.539, "LDA": 0.538, "PBE0": 0.539, "ωB97M-V": 0.539, "Hartree–Fock": 0.54, "MP2": 0.539, "CCSD(T)": 0.539}, {"member": "Mg", "r²SCAN": 0.552, "LDA": 0.552, "PBE0": 0.552, "ωB97M-V": 0.553, "Hartree–Fock": 0.553}, {"member": "Al", "r²SCAN": 0.564, "LDA": 0.563, "PBE0": 0.564, "ωB97M-V": 0.564, "Hartree–Fock": 0.564}, {"member": "Si", "r²SCAN": 0.574, "LDA": 0.573, "PBE0": 0.574, "ωB97M-V": 0.574, "Hartree–Fock": 0.575, "MP2": 0.574, "CCSD(T)": 0.574}, {"member": "P", "r²SCAN": 0.584, "LDA": 0.583, "PBE0": 0.584, "ωB97M-V": 0.584, "Hartree–Fock": 0.585, "MP2": 0.584, "CCSD(T)": 0.584}, {"member": "S", "r²SCAN": 0.593, "LDA": 0.592, "PBE0": 0.593, "ωB97M-V": 0.593, "Hartree–Fock": 0.594, "MP2": 0.593, "CCSD(T)": 0.593}, {"member": "Cl", "r²SCAN": 0.603, "LDA": 0.602, "PBE0": 0.603, "ωB97M-V": 0.604, "Hartree–Fock": 0.604, "MP2": 0.604, "CCSD(T)": 0.604}, {"member": "Ar", "r²SCAN": 0.614, "LDA": 0.612, "PBE0": 0.614, "ωB97M-V": 0.614, "Hartree–Fock": 0.615, "MP2": 0.614, "CCSD(T)": 0.614}, {"member": "K", "r²SCAN": 0.621, "LDA": 0.62, "PBE0": 0.621, "ωB97M-V": 0.622, "Hartree–Fock": 0.623, "MP2": 0.621, "CCSD(T)": 0.621}, {"member": "Ca", "r²SCAN": 0.627, "LDA": 0.626, "PBE0": 0.627, "ωB97M-V": 0.628, "Hartree–Fock": 0.629}, {"member": "Sc", "r²SCAN": 0.632, "LDA": 0.631, "PBE0": 0.632, "ωB97M-V": 0.632, "Hartree–Fock": 0.633}, {"member": "Ti", "r²SCAN": 0.636, "LDA": 0.635, "PBE0": 0.636, "ωB97M-V": 0.637, "Hartree–Fock": 0.637, "MP2": 0.636, "CCSD(T)": 0.636}, {"member": "V", "r²SCAN": 0.64, "LDA": 0.639, "PBE0": 0.64, "ωB97M-V": 0.64, "Hartree–Fock": 0.641, "MP2": 0.639, "CCSD(T)": 0.64}, {"member": "Cr", "r²SCAN": 0.643, "LDA": 0.642, "PBE0": 0.643, "ωB97M-V": 0.643, "Hartree–Fock": 0.644, "MP2": 0.643, "CCSD(T)": 0.643}, {"member": "Mn", "r²SCAN": 0.646, "LDA": 0.645, "PBE0": 0.646, "ωB97M-V": 0.646, "Hartree–Fock": 0.647}, {"member": "Fe", "r²SCAN": 0.648, "LDA": 0.647, "PBE0": 0.648, "ωB97M-V": 0.648, "Hartree–Fock": 0.649}, {"member": "Co", "r²SCAN": 0.651, "LDA": 0.65, "PBE0": 0.651, "ωB97M-V": 0.651, "Hartree–Fock": 0.651}, {"member": "Ni", "r²SCAN": 0.654, "LDA": 0.653, "PBE0": 0.654, "ωB97M-V": 0.654, "Hartree–Fock": 0.654}, {"member": "Cu", "r²SCAN": 0.658, "LDA": 0.657, "PBE0": 0.658, "ωB97M-V": 0.658, "Hartree–Fock": 0.658}, {"member": "Zn", "r²SCAN": 0.663, "LDA": 0.662, "PBE0": 0.663, "ωB97M-V": 0.663, "Hartree–Fock": 0.663}, {"member": "Ga", "r²SCAN": 0.668, "LDA": 0.667, "PBE0": 0.668, "ωB97M-V": 0.668, "Hartree–Fock": 0.669}, {"member": "Ge", "r²SCAN": 0.674, "LDA": 0.673, "PBE0": 0.674, "ωB97M-V": 0.674, "Hartree–Fock": 0.674}, {"member": "As", "r²SCAN": 0.68, "LDA": 0.679, "PBE0": 0.68, "ωB97M-V": 0.68, "Hartree–Fock": 0.68, "MP2": 0.68, "CCSD(T)": 0.68}, {"member": "Se", "r²SCAN": 0.686, "LDA": 0.685, "PBE0": 0.686, "ωB97M-V": 0.686, "Hartree–Fock": 0.687, "MP2": 0.686, "CCSD(T)": 0.686}, {"member": "Br", "r²SCAN": 0.693, "LDA": 0.692, "PBE0": 0.693, "ωB97M-V": 0.693, "Hartree–Fock": 0.694, "MP2": 0.693, "CCSD(T)": 0.693}, {"member": "Kr", "r²SCAN": 0.701, "LDA": 0.7, "PBE0": 0.701, "ωB97M-V": 0.701, "Hartree–Fock": 0.702, "MP2": 0.701, "CCSD(T)": 0.701}, {"member": "Rb", "r²SCAN": 0.707, "LDA": 0.706, "PBE0": 0.707, "ωB97M-V": 0.707, "Hartree–Fock": 0.708, "MP2": 0.707, "CCSD(T)": 0.707}, {"member": "Sr", "r²SCAN": 0.712, "LDA": 0.711, "PBE0": 0.712, "ωB97M-V": 0.712, "Hartree–Fock": 0.713}, {"member": "Y", "r²SCAN": 0.716, "LDA": 0.715, "PBE0": 0.716, "ωB97M-V": 0.716, "Hartree–Fock": 0.717}, {"member": "Zr", "r²SCAN": 0.72, "LDA": 0.719, "PBE0": 0.72, "ωB97M-V": 0.72, "Hartree–Fock": 0.721}, {"member": "Nb", "r²SCAN": 0.724, "LDA": 0.723, "PBE0": 0.724, "ωB97M-V": 0.724, "Hartree–Fock": 0.725, "MP2": 0.724, "CCSD(T)": 0.725}, {"member": "Mo", "r²SCAN": 0.728, "LDA": 0.726, "PBE0": 0.727, "ωB97M-V": 0.728, "Hartree–Fock": 0.729, "MP2": 0.727, "CCSD(T)": 0.728}, {"member": "Tc", "r²SCAN": 0.731, "LDA": 0.729, "PBE0": 0.73, "ωB97M-V": 0.731, "Hartree–Fock": 0.732}, {"member": "Ru", "r²SCAN": 0.734, "LDA": 0.732, "PBE0": 0.733, "ωB97M-V": 0.734, "Hartree–Fock": 0.734}, {"member": "Rh", "r²SCAN": 0.736, "LDA": 0.735, "PBE0": 0.736, "ωB97M-V": 0.737, "Hartree–Fock": 0.737}, {"member": "Pd", "r²SCAN": 0.74, "LDA": 0.739, "PBE0": 0.74, "ωB97M-V": 0.74, "Hartree–Fock": 0.741}, {"member": "Ag", "r²SCAN": 0.744, "LDA": 0.743, "PBE0": 0.744, "ωB97M-V": 0.744, "Hartree–Fock": 0.745}, {"member": "Cd", "r²SCAN": 0.748, "LDA": 0.747, "PBE0": 0.748, "ωB97M-V": 0.748, "Hartree–Fock": 0.749}, {"member": "In", "r²SCAN": 0.753, "LDA": 0.751, "PBE0": 0.753, "ωB97M-V": 0.753, "Hartree–Fock": 0.754}, {"member": "Sn", "r²SCAN": 0.757, "LDA": 0.756, "PBE0": 0.757, "ωB97M-V": 0.757, "Hartree–Fock": 0.759}, {"member": "Sb", "r²SCAN": 0.761, "LDA": 0.76, "PBE0": 0.761, "ωB97M-V": 0.762, "Hartree–Fock": 0.763}, {"member": "Te", "r²SCAN": 0.765, "LDA": 0.763, "PBE0": 0.765, "ωB97M-V": 0.765, "Hartree–Fock": 0.767}, {"member": "I", "r²SCAN": 0.769, "LDA": 0.767, "PBE0": 0.769, "ωB97M-V": 0.769, "Hartree–Fock": 0.771, "MP2": 0.77, "CCSD(T)": 0.77}, {"member": "Xe", "r²SCAN": 0.772, "LDA": 0.771, "PBE0": 0.772, "ωB97M-V": 0.773, "Hartree–Fock": 0.775, "MP2": 0.774, "CCSD(T)": 0.774}, {"member": "Cs", "r²SCAN": 0.774, "LDA": 0.772, "PBE0": 0.774, "ωB97M-V": 0.775, "Hartree–Fock": 0.777, "MP2": 0.776, "CCSD(T)": 0.776}, {"member": "Ba", "r²SCAN": 0.774, "LDA": 0.773, "PBE0": 0.775, "ωB97M-V": 0.775, "Hartree–Fock": 0.778, "MP2": 0.776, "CCSD(T)": 0.776}, {"member": "La", "r²SCAN": 0.773, "LDA": 0.771, "PBE0": 0.773, "ωB97M-V": 0.774, "Hartree–Fock": 0.776}, {"member": "Lu", "r²SCAN": 0.76, "LDA": 0.759, "PBE0": 0.76, "ωB97M-V": 0.76, "Hartree–Fock": 0.76}, {"member": "Hf", "r²SCAN": 0.763, "LDA": 0.762, "PBE0": 0.762, "ωB97M-V": 0.763, "Hartree–Fock": 0.763}, {"member": "Ta", "r²SCAN": 0.766, "LDA": 0.765, "PBE0": 0.765, "ωB97M-V": 0.766, "Hartree–Fock": 0.766}, {"member": "W", "r²SCAN": 0.769, "LDA": 0.768, "PBE0": 0.769, "ωB97M-V": 0.769, "Hartree–Fock": 0.769}, {"member": "Re", "r²SCAN": 0.772, "LDA": 0.771, "PBE0": 0.772, "ωB97M-V": 0.772, "Hartree–Fock": 0.773}, {"member": "Os", "r²SCAN": 0.775, "LDA": 0.774, "PBE0": 0.775, "ωB97M-V": 0.776, "Hartree–Fock": 0.776}, {"member": "Ir", "r²SCAN": 0.779, "LDA": 0.778, "PBE0": 0.779, "ωB97M-V": 0.779, "Hartree–Fock": 0.779}, {"member": "Pt", "r²SCAN": 0.783, "LDA": 0.781, "PBE0": 0.782, "ωB97M-V": 0.783, "Hartree–Fock": 0.783}, {"member": "Au", "r²SCAN": 0.787, "LDA": 0.786, "PBE0": 0.787, "ωB97M-V": 0.787, "Hartree–Fock": 0.788}, {"member": "Hg", "r²SCAN": 0.792, "LDA": 0.791, "PBE0": 0.792, "ωB97M-V": 0.792, "Hartree–Fock": 0.793}, {"member": "Pb", "r²SCAN": 0.802, "LDA": 0.8, "PBE0": 0.802, "ωB97M-V": 0.802, "Hartree–Fock": 0.803}, {"member": "Bi", "r²SCAN": 0.807, "LDA": 0.805, "PBE0": 0.807, "ωB97M-V": 0.807, "Hartree–Fock": 0.808}], "agreement": {"margin": 0.005, "all methods but Hartree–Fock": {"on_each_member's_sign": {"agree": 69, "disagree": 0}, "on_each_pair's_order": {"agree": 2267, "disagree": 0, "too_close_to_tell": 79}}, "all methods": {"on_each_member's_sign": {"agree": 69, "disagree": 0}, "on_each_pair's_order": {"agree": 2261, "disagree": 0, "too_close_to_tell": 85}}, "LDA against r²SCAN": {"on_each_member's_sign": {"agree": 69, "disagree": 0}, "on_each_pair's_order": {"agree": 2270, "disagree": 0, "too_close_to_tell": 76}, "mean_difference": -0.00107, "mean_absolute_difference_as_percent_of_the_mean_size": 0.2, "mean_absolute_difference_in_changes_between_members_as_percent_of_their_mean_size": 0.4}, "PBE0 against r²SCAN": {"on_each_member's_sign": {"agree": 69, "disagree": 0}, "on_each_pair's_order": {"agree": 2269, "disagree": 0, "too_close_to_tell": 77}, "mean_difference": -7.25e-05, "mean_absolute_difference_as_percent_of_the_mean_size": 0.0, "mean_absolute_difference_in_changes_between_members_as_percent_of_their_mean_size": 0.1}, "ωB97M-V against r²SCAN": {"on_each_member's_sign": {"agree": 69, "disagree": 0}, "on_each_pair's_order": {"agree": 2270, "disagree": 0, "too_close_to_tell": 76}, "mean_difference": 0.000203, "mean_absolute_difference_as_percent_of_the_mean_size": 0.0, "mean_absolute_difference_in_changes_between_members_as_percent_of_their_mean_size": 0.2}, "MP2 against r²SCAN": {"on_each_member's_sign": {"agree": 31, "disagree": 0}, "on_each_pair's_order": {"agree": 456, "disagree": 0, "too_close_to_tell": 9}, "mean_difference": 0.000194, "mean_absolute_difference_as_percent_of_the_mean_size": 0.1, "mean_absolute_difference_in_changes_between_members_as_percent_of_their_mean_size": 0.4}, "CCSD(T) against r²SCAN": {"on_each_member's_sign": {"agree": 31, "disagree": 0}, "on_each_pair's_order": {"agree": 456, "disagree": 0, "too_close_to_tell": 9}, "mean_difference": 0.00029, "mean_absolute_difference_as_percent_of_the_mean_size": 0.1, "mean_absolute_difference_in_changes_between_members_as_percent_of_their_mean_size": 0.4}, "Hartree–Fock against r²SCAN": {"on_each_member's_sign": {"agree": 69, "disagree": 0}, "on_each_pair's_order": {"agree": 2263, "disagree": 0, "too_close_to_tell": 83}, "mean_difference": 0.000928, "mean_absolute_difference_as_percent_of_the_mean_size": 0.1, "mean_absolute_difference_in_changes_between_members_as_percent_of_their_mean_size": 0.6}}}]}